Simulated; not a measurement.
{"formula": "SrSi2", "space_group": "P4_332", "property": "core-level shift in X-ray photoemission", "of": {"line": "Sr 3d", "reference": "strontium, in space group 225"}, "method": {"name": "r²SCAN without spin–orbit coupling, with a core electron lifted to the Fermi level on one atom in a supercell of 24 atoms, and the valence electrons relaxed (ΔSCF). Our own script subtracts the reference crystal's result", "program": "VASP 6.6.1", "known_error": "In our tests on 43 lines of metals it missed the measured shifts by 0.3 eV on average, and Pd's and Pt's in intermetallics were about 0.6 too high."}, "notes": ["A positive shift is a higher binding energy than the reference's. The initial-state part is from the level's depth in the ground state, and the screening part is positive where the hole is screened less well than in the reference. Satellites, vibrations and surfaces are left out.", "The level's depth is from the crystal's own cell, and the screening part from two runs of the supercell with the same settings, with the hole and without. There the hole's atom is a species of its own, and the others may have softer PAW files.", "The reference was calculated at its measured structure."], "caution": "The crystal's structure or ground state is in some doubt; see the notes after the results.", "values": {"binding_energy_from_the_fermi_level_eV": 133.68, "binding_energy_shift_eV": -0.52, "initial_state_part_eV": -0.8, "screening_part_eV": 0.27, "counted_from": "the Fermi level", "reference_counted_from": "the Fermi level"}, "structure": {"cell": {"a": 6.544}, "sites": [["Sr", "4a", 0.125, 0.125, 0.125], ["Si", "8c", 0.4218, 0.4218, 0.4218]], "relaxed_in": "r²SCAN", "starting_structure": "a measured one from the Crystallography Open Database"}, "ground_state": {"method": "r²SCAN", "program": "our DFT code", "energy_above_hull_meV_per_atom": 0, "magnetic_order": "none"}, "notes_on_the_results": {"notes": ["The remaining notes are on the crystal's structure and ground state.", "The ground state's bands, in r²SCAN, touch or overlap only slightly, and that functional can close a real gap."]}, "run_times": {"this_property": ["VASP, r²SCAN ground state with its core levels, 2 runs: 19 s (1 atom, 16×16×16 k-mesh) and 59 s (12 atoms, 500 k-points) on 16 vCPUs (AMD EPYC).", "VASP, r²SCAN ΔSCF core-level binding energy from a ground state and a core-hole run, 2 runs: 3.6 min (24 atoms, 4×4×4 k-mesh) and 13 min (27 atoms, 16 k-points) on 16 vCPUs.", "Together these used 4.7 vCPU-hours.", "Its runs, timed or not, include those on its reference."]}}